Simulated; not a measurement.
{"formula": "CuGaSe2", "space_group": "I-42d", "property": "sound speeds, the Debye temperature, and rough estimates of the thermal conductivity", "method": {"name": "Christoffel's equation for sound, starting from the crystal as relaxed in r²SCAN+D3", "program": "dft", "run_in": "r²SCAN+D3", "by_quantity": ["Debye temperature, longitudinal speed of sound, transverse speed of sound: r²SCAN+D3, from the elastic constants"], "in_general": "The elastic constants, from strained cells in the ground state's own method, give the speeds and the Debye temperature. Cahill's model gives the conductivity of a glass, and Slack's formula a rough one for the crystal, with no scattering calculated and the anharmonicity guessed from Poisson's ratio. In our test on 51 measured crystals, with r²SCAN's elastic constants, Slack's was typically off by a factor of 2.6, either way. The ground state's own program gives the stresses. Our own scripts fit the elastic constants to them, and apply the published formulas."}, "values": {"longitudinal_sound_speed_of_a_polycrystal_in_km/s": 4.54, "shear_sound_speed_of_a_polycrystal_in_km/s": 2.4, "Debye_mean_of_the_sound_speeds_in_km/s": 2.65, "highest_sound_speed_in_any_direction_in_km/s": 4.86, "lowest_sound_speed_in_any_direction_in_km/s": 1.88, "acoustic_impedance_of_a_polycrystal_in_MRayl": 25.6, "Debye_temperature_from_the_elastic_constants_in_K": 284, "least_lattice_thermal_conductivity_at_300_K_by_Cahill's_model_in_W/(m_K)": 0.63, "lattice_thermal_conductivity_at_300_K_by_Slack's_formula_in_W/(m_K)": 3.6}, "structure": {"cell": {"a": 5.577, "c": 11.036}, "sites": [["Cu", "4a", 0, 0, 0], ["Ga", "4b", 0, 0, 0.5], ["Se", "8d", 0.2459, 0.25, 0.125]], "relaxed_in": "r²SCAN+D3", "starting_structure": "a measured one from the Crystallography Open Database"}, "notes_on_the_results": {"notes": ["Sound, from the elastic constants by the DFT code's r²SCAN+D3: in a polycrystal 4.54 km/s lengthwise and 2.40 in shear, from a bulk modulus of 73.1 GPa, a shear modulus of 32.5 GPa and a density of 5.64 g/cm³. Its acoustic impedance is 25.6 MRayl.", "The three waves' speeds in km/s are 4.21, 2.83 and 2.82 along a; 4.21, 2.82 and 2.82 along c. Over all directions they range from 1.88 to 4.86.", "Debye temperature: 284 K, from a mean speed of 2.65 km/s, which is over the single crystal's directions and weights the slowest waves most.", "Cahill's model gives 0.63 W/(m K) at 300 K for the conductivity that its lattice would have as a glass, which is roughly the least that it could have.", "Slack's formula gives 3.6 W/(m K) at 300 K, for 8 atoms in the primitive cell and a Grüneisen parameter of 1.81, which is only guessed from Poisson's ratio, 0.31. No scattering of phonons was calculated."]}, "run_times": {"this_calculation": ["r²SCAN+D3 relaxation in a fixed cell for the elastic constants, 4 runs (8 atoms, 288 k-points, 5 steps): 35 to 58 s each on 16 vCPUs (Intel Xeon), summing to 3.2 min."]}}